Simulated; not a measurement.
{"formula": "Sc6MgAg5", "space_group": "Immm", "property": "plasma frequency and Fermi velocity", "method": {"name": "r²SCAN", "program": "The DFT code and BoltzTraP2 26.3.1", "known_error": "In our tests on 28 metals, its plasma frequencies missed the measured ones by 13% in the median and were mostly too high, most of all in the magnets Fe and FeSn, at 1.7 and 2.6 times the measured."}, "notes": ["BoltzTraP2 interpolated the bands from 2428 irreducible k-points. The sums over the Fermi surface are at 300 K, without spin–orbit coupling. The plasma frequency is Drude's, unscreened. All electrons are taken to have one mean free path λ, which isn't calculated. Correlations that make electrons heavier are left out."], "structure": {"cell": {"a": 4.856, "b": 6.876, "c": 14.624}, "sites": [["Sc", "4g", 0, 0.2611, 0], ["Sc", "8l", 0, 0.2458, 0.3291], ["Mg", "2b", 0, 0.5, 0.5], ["Ag", "2c", 0.5, 0.5, 0], ["Ag", "4i", 0, 0, 0.1545], ["Ag", "4j", 0.5, 0, 0.333]], "relaxed_in": "r²SCAN", "starting_structure": "a calculated one from the Alexandria database"}, "values": {"plasma_frequency_eV": 3.71, "rms_fermi_velocity_1e5_m_per_s": 3.89, "resistivity_times_mean_free_path_1e-16_ohm_m2": 14.6, "lowest_plasma_frequency_eV": 3.6, "highest_plasma_frequency_eV": 3.78, "resistivity_times_mean_free_path_along_best_axis_1e-16_ohm_m2": 13.9, "resistivity_times_mean_free_path_along_worst_axis_1e-16_ohm_m2": 15.2}, "ground_state": {"method": "r²SCAN", "program": "dft", "energy_above_hull_meV_per_atom": 6, "magnetic_order": "none"}, "notes_on_the_results": {"notes": ["The plasma frequency is 3.78 eV along a, 3.73 along c and 3.60 along b, with a root mean square of 3.71. On their own k-mesh, these sums have 0.71 states per eV and atom at the Fermi level.", "The resistivity times λ is 13.9 × 10⁻¹⁶ Ω m² along a, 14.7 along c and 15.2 along b, with a harmonic mean of 14.6."]}, "run_times": {"this_property": ["r²SCAN single point with band energies, 11 runs (12 atoms, 200 k-points): from 10 s (bands at 65 k-points) to 40 s (bands at 980 k-points) on 16 vCPUs (AMD EPYC), summing to 4.9 min.", "BoltzTraP2, band interpolation and Boltzmann transport, 5 runs (12 atoms, 10 bands): from 4 s (65 irreducible k-points) to 37 s (2,428 irreducible k-points) on 4 vCPUs (AMD EPYC), summing to 60 s.", "Together these used 82 vCPU-minutes."]}}